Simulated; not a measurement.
{"title": "A matched pair for the selective deposition of HfO₂: HfCl₄, with SiMe₃(NMe₂) as the inhibitor, on TaN(100) and on SiO₂", "precursor": "HfCl₄ [hafnium tetrachloride]", "inhibitor": "SiMe₃(NMe₂) [(dimethylamino)trimethylsilane]", "co-reactant": "H₂O [water]", "series": ["Selective deposition: HfCl₄ [hafnium tetrachloride], after SiMe₃(NMe₂) [(dimethylamino)trimethylsilane], on two surfaces. The first is each member in turn, and the second is amorphous SiO₂ with 4.1 OH per nm²", "Selective deposition: each precursor, after SiMe₃(NMe₂) [(dimethylamino)trimethylsilane], on two surfaces. The first is bare cubic TaN(100), distorted, and the second is amorphous SiO₂ with 4.1 OH per nm²", "Selective deposition: HfCl₄ [hafnium tetrachloride], after each inhibitor, on two surfaces. The first is bare cubic TaN(100), distorted, and the second is amorphous SiO₂ with 4.1 OH per nm²"], "method": "Plane-wave PAW DFT, on periodic slabs. Learned potentials quenched any glass and proposed the poses and paths, and r²SCAN+rVV10 refined the lowest, so it gives the structures, bond lengths and charges. The other functionals' energies are single points on those structures, with hybrids only where the slab has a gap. A lower pose or path may exist, and only a few sorts of first reaction were searched. On a layer those were up to three sorts at what is left of the surface, and one attack on the inhibitor.", "known_errors": "Such calculations failed our test of whether they predict a measured selectivity. A kinetic rule, which we fixed beforehand, turned their energies into a call of growth on one surface, on the other, or with no selectivity. It was right for 22 of 50 published cases (44%), where always saying “no selectivity” is right for 25. Of the 25 selective cases it got 6 and had 3 backwards, and it called 9 of the other 25 selective. Where all the functionals agreed it was right for 19 of 38. On 24 further cases it got 11, as does that same guess. This tests the slabs, the energies and that rule together, and says nothing of any one energy's accuracy. The simpler comparisons of rates that are given here weren't tested themselves, and neither they nor the methods' agreement should be read as a forecast of whether or where a film grows. Each surface is one small, ideal patch, which is taken to stay as it is. A rate is that of the most reactive site that was found, however scarce, so a face with few such sites can seem as reactive as one with many. Steps, grain boundaries, dirt, later reactions, the precursor's decomposition in the gas and the growth of nuclei are left out, so a ratio of first steps' rates isn't a film's selectivity. This method's transition states missed our check against measurements: r²SCAN+rVV10 put 18 of 19, mostly of small molecules on silicon and metals, lower against the gas than experiments do, and was off by 0.38 eV on average (76% of their mean size, or 3.7 decades in a rate at 250 °C), and rev-vdW-DF2 by 0.30 eV (59%). A second check judged r²SCAN+rVV10's mean errors by pass marks that we fixed beforehand. Its measurements are mostly of small molecules, and its desorptions mostly of weakly bound ones, near 200 K. The 55 free-energy barriers to desorption from metals were 22% off, mostly too high, which passes, but is no better than guessing one value for all (rev-vdW-DF2 was 30% off, mostly too low, and misses). Without Au and Ag r²SCAN+rVV10's error is 32%, which would miss. The 31 on bare oxides and graphite were 18% off, which passes (rev-vdW-DF2 was 29% off, and misses). The 20 prefactors of desorption were 1.5 decades off, mostly too high, which only just passes, but is no better than guessing one value for all. The 16 free-energy barriers to a first reaction on metals were 26% off, mostly too low, which misses (rev-vdW-DF2 was 26% off, mostly too low, and misses). The 14 free-energy barriers to a layer's decomposition on metals were 51% off, mostly too high, which misses, and is no better than guessing one value for all (rev-vdW-DF2 was 50% off, and misses). The worst was four times too high, in a perfect layer that left its fragments no free site, and 3 more layers gave no value. The 10 chances that a precursor reacts at a collision were 4.2 decades off, too high in 8, which misses, and is no better than guessing one value for all (rev-vdW-DF2 was 4.0 decades off, too high in 8, and misses). About half of those references are our estimates from the dose that saturates a face, whereas the calculation is for its best site. The 12 chances that H₂ or CH₄ reacts at a collision with a metal were 1.6 decades off, too high in 12, which passes (rev-vdW-DF2 was 1.0 decades off, too high in 10, and passes). The 43 full layers' densities were 27% off, which misses. On metals the outcome was right for 42 of 43 molecules that react on heating, and 18 of 27 that leave whole, which misses. Another 5 of its slowest cases hadn't ended. No rate was checked for a precursor of Mo, Ru or Hf, on a native oxide, or for any precursor on a layer. The TaN(100) slab isn't in its lowest form. The values here count from the slab as it was prepared, unless they say otherwise. We didn't test whether a state has taken a lower form. Our TaN(100) has only three planes, which may be too few. The SiO₂ slab isn't in its lowest form. The values here count from the slab as it was prepared, unless they say otherwise.", "definitions": "Energies are electronic ones, in eV, with no zero-point term. A binding energy, a top and a reaction energy count from the surface and the molecule apart, and are negative where they lie lower. A reaction's top is its highest saddle, or what stands in for one, and its products may lie higher still. Its barrier is that top above the whole molecule's bound state, as it's given. No barrier was searched between that state and the gas or a path's start, so the desorption barrier is taken as the binding's size. A reaction's values are those of the site where its path was followed, and its product may lie lower at another. A table of the fastest reaction's rates takes each method's own fastest at each temperature. But on a layer each reaction's way in from the gas was followed too, and gives the top where it's the harder step. A layer's loss counts from the intact layer, with any co-reactant apart. It's that of one of the better-held molecules, so a weaker one may go sooner, and the last ones later. A method that has no value for it is given r²SCAN+rVV10's in the fates. Those and the uptakes are a freshly dosed layer's, before any co-reactant. A star marks what is bound to the surface, and ·H a molecule or ligand that has taken up a hydrogen.", "rates": {"about": "Rates are by transition-state theory, from each named method's energies on r²SCAN+rVV10's structures, with a value for each temperature. The spread is the range of the methods' logarithms. rev-vdW-DF2 and optB88-vdW are close kin, so their agreement shows little. Gases are ideal, with their translation, rigid rotation, symmetry number and spin. Calculated vibrations are r²SCAN+rVV10's harmonic ones, of the whole molecule and of the surface's light atoms that it engages. A small imaginary one counts as real, and any under 50 cm⁻¹ is raised to that. Vibrations from the clean face are r²SCAN+rVV10's harmonic ones for the same sort of state without the inhibitor, so they leave out any entropy that crowding takes. Estimated vibrations come from a rule of ours, which turns a gas's rigid motions into soft vibrations and is fitted to calculated ones, so their prefactors are only typical ones. On 919 calculated states, most of them outside that fit, it misses the free energy's thermal part by 12% on average (about 13-fold in a rate at 280 °C), and by far more with bulky ligands, so it's shifted to match a like calculated state where there is one. Every site is taken to cover 0.2 nm², to match the calculated one, to ignore its neighbours and to trap each molecule that strikes it while it's empty. Desorption follows from that by detailed balance. “At once” marks a constant over kT/h, about 10¹³ s⁻¹, where this theory fails and no spread is given. A reaction's rate is how fast an unreacted site is converted for good, if that were its only reaction. A product can fall back until its by-product leaves, or until a further step uses it up, which is assumed to take a second. Only the time that a site spends unreacted is counted, so a rate can exceed that step's. A layer's group that leaves as a molecule counts as lost only once it's in the gas. An H atom that splits off an arriving molecule on a metal is assumed not to return. The rate includes the wait for a molecule, so it can't exceed the collisions, and methods that all reach that limit may still differ on the barrier. Tunnelling, other conformers and a weakly bound molecule's free gliding are left out, so the spread isn't the whole error. These are single steps on an ideal face, and not rates of growth.", "celsius": [150, 250, 350], "pressures_Pa": {"precursor": 10, "inhibitor": 100, "co-reactant": 100}}, "surfaces": {"TaN(100)": {"is": "bare cubic TaN(100), distorted", "note": "Real cubic TaN has vacancies. This perfect, thin slab distorts, which lifts one top N in four and lowers the energy by about 0.17 eV for each top Ta. That pattern is this cell's, not a measured one, and an adsorbate can change it.", "work_function_eV": {"r²SCAN+rVV10": 3.34}}, "SiO₂": {"is": "amorphous SiO₂ with 4.1 OH per nm²", "note": "This is one patch of 1.5 nm² of one glass, whose sites differ from each other and from other patches'. It has strained small rings, and hollows about 5 Å deep.", "slab's_band_edges_from_the_vacuum_eV": {"r²SCAN+rVV10": {"highest_filled": -8.15, "lowest_empty": -1.93}, "HSE06-D3(BJ)": {"highest_filled": -9.09, "lowest_empty": -1.75}}}}, "precursor_on_the_clean_surfaces": {"TaN(100)": {"cell": "1.54 nm², 96 atoms before the gas, 3×3 k-points and 510 eV", "whole_molecule": {"held_by": "1 bond between its Hf and the face's N and 4 bonds between its Cl and the face's Ta", "shortest_distances_Å": {"its Hf to the face's N": 2.07, "its Cl to the face's Ta": 2.53}, "its_most_stretched_bond": "Hf–Cl, by 9%", "binding_energy_eV": {"r²SCAN+rVV10": -4.22, "rev-vdW-DF2": -3.62, "optB88-vdW": -3.67, "spread": "0.60 eV (14%)"}, "vibrations": "calculated", "desorption": {"log10_prefactor_per_second_at_250_C": 18.7, "log10_rate_constant_per_second": {"r²SCAN+rVV10": [-30.2, -20.8, -14.5], "rev-vdW-DF2": [-23.0, -15.0, -9.6], "optB88-vdW": [-23.7, -15.5, -10.1], "spread": [7.2, 5.8, 4.9]}}}, "fastest_reaction_by_r²SCAN+rVV10_at_250_C": {"equation": "HfCl₄ → HfCl₃* + Cl*", "doubts": ["Some of these results are doubtful; see the notes after them."], "sort": "scission of its Hf–Cl bond", "lengths_at_its_top_Å": {"Hf–Cl, parting": 3.65}, "bader_charge_of_the_gas's_atoms_at_its_end_e": -0.91, "reaction_energy_eV": {"r²SCAN+rVV10": -3.59, "rev-vdW-DF2": -2.85, "optB88-vdW": -3.05, "spread": "0.74 eV (21%)"}, "vibrations": "calculated", "log10_prefactor_per_second_at_250_C": 13.0, "notes_on_the_results": {"doubts": ["An approximate top stands in for its transition state, so its rate is rough. By r²SCAN+rVV10 at 250 °C its product mostly falls back, so its rate rests on the assumed further step, and would be higher if that is quicker.", "Its saddle is DFT's version of a proposed path's top, and wasn't joined to the reactants and the product, so a higher one may lie on the way.", "Its reaction energy is that of a lower form of the product, to which no way was calculated."]}}}, "SiO₂": {"cell": "1.45 nm², 101 atoms before the gas, 1×1 k-points and 540 eV", "whole_molecule": {"held_by": "2 bonds between its Hf and the face's O and 2 hydrogen bonds between its Cl and the face's H", "shortest_distances_Å": {"its Hf to the face's O": 2.32, "its Cl to the face's H": 2.36}, "its_most_stretched_bond": "Hf–Cl, by 6%", "bader_charge_of_the_bound_molecule_e": -0.04, "binding_energy_eV": {"r²SCAN+rVV10": -1.32, "rev-vdW-DF2": -1.03, "optB88-vdW": -1.28, "HSE06-D3(BJ)": -1.36, "ωB97M-V": -1.44, "spread": "0.41 eV (31%)"}, "vibrations": "calculated", "desorption": {"log10_prefactor_per_second_at_250_C": 17.4, "log10_rate_constant_per_second": {"r²SCAN+rVV10": [3.0, 5.7, 7.6], "rev-vdW-DF2": [6.4, 8.5, 9.9], "optB88-vdW": [3.5, 6.2, 8.0], "HSE06-D3(BJ)": [2.5, 5.4, 7.3], "ωB97M-V": [1.6, 4.6, 6.7], "spread": [4.8, 3.9, 3.2]}}}, "fastest_reaction_by_r²SCAN+rVV10_at_250_C": {"equation": "O–H* + HfCl₄ → O–HfCl₃* + HCl", "sort": "exchange of its Cl with the face's O–H", "lengths_at_its_top_Å": {"O–H, parting": 1.39, "H–Cl, forming": 1.43, "Hf–O, forming": 2.1}, "reaction_energy_with_the_by_product_in_the_gas_eV": {"r²SCAN+rVV10": -0.56, "rev-vdW-DF2": -0.43, "optB88-vdW": -0.59, "HSE06-D3(BJ)": -0.66, "ωB97M-V": -0.67, "spread": "0.24 eV (43%)"}, "desorption_barrier_of_the_by_product_eV": {"r²SCAN+rVV10": 0.5, "rev-vdW-DF2": 0.4, "optB88-vdW": 0.49, "HSE06-D3(BJ)": 0.43, "ωB97M-V": 0.49, "spread": "0.10 eV (20%)"}, "vibrations": "calculated", "log10_prefactor_per_second_at_250_C": 12.5}}}, "inhibitor_on_the_clean_surfaces": {"TaN(100)": {"cell": "1.54 nm², 96 atoms before the gas, 3×3 k-points and 510 eV", "doubts": ["Some of these results are doubtful; see the notes after them."], "whole_molecule": {"held_by": "1 bond between its N and the face's Ta", "shortest_distances_Å": {"its N to the face's Ta": 2.46}, "its_most_stretched_bond": "Si–N, by 5%", "bader_charge_of_the_bound_molecule_e": -0.03, "binding_energy_eV": {"r²SCAN+rVV10": -1.44, "rev-vdW-DF2": -1.11, "optB88-vdW": -1.23, "spread": "0.33 eV (23%)"}, "vibrations": "calculated", "desorption": {"log10_prefactor_per_second_at_250_C": 19.9, "log10_rate_constant_per_second": {"r²SCAN+rVV10": [4.0, 7.0, 9.1], "rev-vdW-DF2": [10.2, 11.7], "optB88-vdW": [6.4, 9.0, 10.7]}}}, "fastest_reaction_by_r²SCAN+rVV10_at_250_C": {"equation": "SiMe₃(NMe₂) → C₅H₁₄NSi* + H*, by C–H scission, on the face's metal atoms", "sort": "scission of one of its C–H bonds on the face's metal atoms", "lengths_at_its_top_Å": {"C–H, parting": 1.45}, "bader_charge_of_the_gas's_atoms_at_its_end_e": -0.99, "vibrations": "calculated", "log10_prefactor_per_second_at_250_C": 12.4}, "other_reactions": [{"equation": "SiMe₃(NMe₂) → SiMe₃* + NMe₂*", "doubts": ["Some of these results are doubtful; see the notes after them."], "notes_on_the_results": {"doubts": ["At 250 °C its product mostly falls back.", "Its saddle is very loose, or another motion's."]}}], "notes_on_the_results": {"doubts": ["The single point of the bound molecule has a force of 0.18 eV/Å, where the run that made its structure had 0.02. That run had no spin, and the single point has moments."]}}, "SiO₂": {"cell": "1.45 nm², 101 atoms before the gas, 1×1 k-points and 540 eV", "whole_molecule": {"held_by": "1 hydrogen bond between its N and the face's H", "shortest_distances_Å": {"its N to the face's H": 1.61}, "its_most_stretched_bond": "Si–N, by 3%", "bader_charge_of_the_bound_molecule_e": 0.12, "binding_energy_eV": {"r²SCAN+rVV10": -1.08, "rev-vdW-DF2": -1.06, "optB88-vdW": -1.3, "HSE06-D3(BJ)": -1.18, "ωB97M-V": -1.06, "spread": "0.24 eV (22%)"}, "vibrations": "calculated", "desorption": {"log10_prefactor_per_second_at_250_C": 18.4, "log10_rate_constant_per_second": {"r²SCAN+rVV10": [6.5, 8.8, 10.3], "rev-vdW-DF2": [9.0, 10.5], "optB88-vdW": [4.0, 6.7, 8.6], "HSE06-D3(BJ)": [5.4, 9.6], "ωB97M-V": [6.9, 9.1, 10.6]}}}, "fastest_reaction_by_r²SCAN+rVV10_at_250_C": {"equation": "O–H* + SiMe₃(NMe₂) → O–SiMe₃* + HNMe₂", "doubts": ["Some of these results are doubtful; see the notes after them."], "sort": "exchange of its NMe₂ with the face's O–H", "lengths_at_its_top_Å": {"O–H, parting": 2.16, "H–N, forming": 1.02, "Si–O, forming": 1.93}, "reaction_energy_with_the_by_product_in_the_gas_eV": {"r²SCAN+rVV10": -0.99, "rev-vdW-DF2": -0.92, "optB88-vdW": -1.02, "HSE06-D3(BJ)": -1.01, "ωB97M-V": -1.0, "spread": "0.10 eV (10%)"}, "desorption_barrier_of_the_by_product_eV": {"r²SCAN+rVV10": 0.51, "rev-vdW-DF2": 0.47, "optB88-vdW": 0.66, "HSE06-D3(BJ)": 0.54, "ωB97M-V": 0.54, "spread": "0.19 eV (37%)"}, "vibrations": "calculated", "log10_prefactor_per_second_at_250_C": 12.1, "notes_on_the_results": {"doubts": ["An approximate top stands in for its transition state, so its rate is rough.", "Its top is a saddle that a separate search of ours found, and wasn't converged again here."]}}}}, "inhibitor_layers": {"TaN(100)": {"form": "a layer of SiC₅H₁₄N from SiMe₃(NMe₂), held by C–Ta and N–Ta bonds (SiMe₃(NMe₂) → SiC₅H₁₄N* + ½ H₂)", "doubts": ["Some of these results are doubtful; see the notes after them."], "molecules_in_the_cell": 3, "molecules_per_nm2": 1.9, "height_Å": 5.0, "bonds_to_the_face": {"C–Ta": {"for_each_molecule": 1.0, "mean_Å": 2.24}, "N–Ta": {"for_each_molecule": 1.0, "mean_Å": 2.42}}, "share_of_the_face_hidden_from_above": 0.79, "widest_opening_from_above_Å": 4.8, "widest_opening_with_one_missing_Å": 5.1, "energy_of_adding_the_first_eV": {"r²SCAN+rVV10": -2.03, "rev-vdW-DF2": -1.69, "optB88-vdW": -1.85, "spread": "0.34 eV (17%)"}, "loss_by_heat": {"equation": "C₅H₁₄NSi* → CH₂* + C₄H₁₂NSi*", "doubts": ["Only the scission of one of each molecule's Si–C bonds was searched. Its other bonds may part far sooner.", "Some of these results are doubtful; see the notes after them."], "reaction_energy_eV": {"r²SCAN+rVV10": 1.32, "rev-vdW-DF2": 1.22, "optB88-vdW": 1.17, "spread": "0.15 eV (11%)"}, "vibrations": "calculated and estimated", "log10_rate_of_crossing_its_top_per_molecule_per_second": {"r²SCAN+rVV10": [-7.3, -3.5, -0.9], "rev-vdW-DF2": [-5.8, -2.2, 0.2], "optB88-vdW": [-6.3, -2.7, -0.2], "spread": [1.5, 1.3, 1.1]}, "notes_on_the_results": {"doubts": ["By r²SCAN+rVV10 at 250 °C its product mostly falls back, so its rate of crossing is an upper limit on its decomposing by this path.", "In C₅H₁₄NSi* → CH₂* + C₄H₁₂NSi* nothing was followed to the gas. Its products lie where the path ended, which may be far above their lowest places. So the molecule may decompose nearly as fast as it crosses that top."]}}, "loss_by_H₂O": {"equation": "C₅H₁₄NSi* + H₂O → SiMe₃(NMe₂) + OH*", "doubts": ["Some of these results are doubtful; see the notes after them."], "reaction_energy_with_the_by_product_in_the_gas_eV": {"r²SCAN+rVV10": -0.05, "rev-vdW-DF2": -0.24, "optB88-vdW": -0.12, "spread": "0.19 eV"}, "vibrations": "calculated", "log10_rate_per_molecule_per_second": {"r²SCAN+rVV10": [5.8, 5.7, 5.4], "rev-vdW-DF2": [5.6, 5.1, 4.6], "optB88-vdW": [5.6, 5.1, 4.5], "spread": [0.2, 0.6, 0.9]}, "notes_on_the_results": {"doubts": ["The layer is crowded, in that its weakest molecule gains 0.5 eV less than a lone one in r²SCAN+rVV10. Any one molecule's loss can relieve that, so a fast loss may only thin the layer.", "This is of H₂O's binding. The single point of the bound molecule, whose energy is the one used, lies 0.05 eV below the run that made its structure, so the two are probably in different electronic states."]}}, "notes_on_the_results": {"doubts": ["The program warned of the clean slab (uncompensated moments).", "The program warned of the cell with 1 molecule (density in vacuum).", "The program warned of the cell with 2 molecules (density in vacuum).", "The single point of the cell with 3 molecules lies 0.05 eV below its relaxation's last energy, so the two are in unlike electronic states.", "The program warned of the cell with 3 molecules (density in vacuum).", "The single point of the cell with 4 molecules lies 0.06 eV below its relaxation's last energy, so the two are in unlike electronic states.", "The program warned of the cell with 4 molecules (density in vacuum).", "The program warned of the layer with a hole (density in vacuum)."]}}, "SiO₂": {"form": "a layer of SiC₃H₉ from SiMe₃(NMe₂), held by Si–O bonds, in place of some of the face's H (SiMe₃(NMe₂) + H* → SiC₃H₉* + C₂H₇N)", "molecules_in_the_cell": 4, "molecules_per_nm2": 2.8, "height_Å": 3.1, "bonds_to_the_face": {"Si–O": {"for_each_molecule": 1.0, "mean_Å": 1.67}}, "share_of_the_face_hidden_from_above": 0.79, "widest_opening_from_above_Å": 3.2, "widest_opening_with_one_missing_Å": 5.1, "face's_protons_left_in_the_cell": {"O–H": 2}, "energy_of_adding_the_first_eV": {"r²SCAN+rVV10": -1.06, "rev-vdW-DF2": -0.97, "optB88-vdW": -1.11, "HSE06-D3(BJ)": -1.12, "ωB97M-V": -1.06, "spread": "0.15 eV (14%)"}, "loss_by_heat": {"equation": "C₃H₉OSi* + H* → C₃H₁₀OSi", "doubts": ["Some of these results are doubtful; see the notes after them."], "reaction_energy_with_the_by_product_in_the_gas_eV": {"r²SCAN+rVV10": 2.16, "rev-vdW-DF2": 1.95, "optB88-vdW": 2.21, "HSE06-D3(BJ)": 2.31, "ωB97M-V": 2.17, "spread": "0.36 eV (17%)"}, "vibrations": "calculated and estimated", "log10_rate_per_molecule_per_second": {"r²SCAN+rVV10": [-5.6, -1.4, 1.1], "rev-vdW-DF2": [-3.7, -0.4, 1.9], "optB88-vdW": [-6.0, -1.5, 1.2], "HSE06-D3(BJ)": [-7.2, -2.5, 0.2], "ωB97M-V": [-5.7, -1.7, 0.8], "spread": [3.5, 2.1, 1.7]}, "notes_on_the_results": {"doubts": ["Its top has no imaginary vibration among the atoms that were moved, so it's very flat, or needs more of the face to move.", "A path with a saddle 0.28 eV lower was passed over, for its poorer product or its other stages.", "The step C₃H₉OSi* + H* → C₃H₁₀OSi uses up a cell's 2 remaining acidic H, so by itself it can take at most 2 of its 4 molecules, and only thins the layer.", "The layer is crowded, in that its weakest molecule gains 0.4 eV less than a lone one in r²SCAN+rVV10. Any one molecule's loss can relieve that, so a fast loss may only thin the layer."]}}, "loss_by_H₂O": {"equation": "C₃H₉Si* + H₂O → C₃H₁₀OSi + H*", "doubts": ["Some of these results are doubtful; see the notes after them."], "reaction_energy_with_the_by_product_in_the_gas_eV": {"rev-vdW-DF2": 0.29, "optB88-vdW": 0.51, "HSE06-D3(BJ)": 0.46, "ωB97M-V": 0.45}, "vibrations": "calculated", "log10_rate_per_molecule_per_second": {"rev-vdW-DF2": [-12.5, -9.8], "HSE06-D3(BJ)": [-14.0, -11.0, -9.0], "ωB97M-V": [-13.4, -10.5, -8.6]}, "notes_on_the_results": {"doubts": ["The layer is crowded, in that its weakest molecule gains 0.4 eV less than a lone one in r²SCAN+rVV10. Any one molecule's loss can relieve that, so a fast loss may only thin the layer."]}}}}, "precursor_on_a_full_layer": {"TaN(100)": {"cell": "1.54 nm², with 159 atoms in the slab and its layer, 3×3 k-points and a cutoff of 510 eV", "not_searched": ["The products of scission of its Hf–Cl bond didn't keep their bonds as DFT relaxed them."], "whole_molecule": {"held_by": "bonding of its Hf to the face's N and bonding of its Cl to the face's Ta", "shortest_distances_Å": {"its Cl to the face's Ta": 2.57, "its Hf to the face's N": 2.02}, "height_of_its_Hf_above_the_undisturbed_layer's_highest_heavy_atom_Å": -2.1, "bader_charge_of_the_bound_molecule_e": -0.39, "binding_energy_eV": {"r²SCAN+rVV10": -2.78, "rev-vdW-DF2": -2.21, "optB88-vdW": -2.49, "spread": "0.57 eV (21%)"}, "vibrations": "estimated", "desorption": {"log10_prefactor_per_second_at_250_C": 18.8, "log10_rate_constant_per_second": {"r²SCAN+rVV10": [-13.5, -7.3, -3.1], "rev-vdW-DF2": [-6.7, -1.8, 1.5], "optB88-vdW": [-10.0, -4.5, -0.7], "spread": [5.5, 4.6]}}}}, "SiO₂": {"note": "These take the layer as given, though r²SCAN+rVV10 doesn't show it to stay at 350 °C.", "cell": "1.45 nm², with 149 atoms in the slab and its layer, 1×1 k-points and a cutoff of 540 eV", "whole_molecule": {"held_by": "no bond or hydrogen bond, going by distances", "shortest_distances_Å": {"its Hf to an inhibitor's C": 2.93}, "height_of_its_Hf_above_the_undisturbed_layer's_highest_heavy_atom_Å": 0.3, "bader_charge_of_the_bound_molecule_e": -0.02, "binding_energy_eV": {"r²SCAN+rVV10": -0.53, "rev-vdW-DF2": -0.39, "optB88-vdW": -0.66, "HSE06-D3(BJ)": -0.67, "ωB97M-V": -0.62, "spread": "0.28 eV (53%)"}, "vibrations": "estimated", "desorption": {"log10_prefactor_per_second_at_250_C": 16.5, "log10_rate_constant_per_second": {"r²SCAN+rVV10": [11.5, 12.5, 13.1], "rev-vdW-DF2": ["at once", "at once", "at once"], "optB88-vdW": [10.0, 11.3, 12.1], "HSE06-D3(BJ)": [9.8, 11.1], "ωB97M-V": [10.4, 11.6, 12.4]}}}, "fastest_reaction_by_r²SCAN+rVV10_at_250_C": {"equation": "O–H* + HfCl₄ → O–HfCl₃* + HCl", "doubts": ["Some of these results are doubtful; see the notes after them."], "sort": "exchange of its Cl with the face's O–H", "lengths_at_its_top_Å": {"O–H, parting": 1.55, "H–Cl, forming": 1.36, "Hf–O, forming": 2.05}, "vibrations": "calculated and from the clean face and estimated", "log10_prefactor_per_second_at_250_C": 11.6, "notes_on_the_results": {"doubts": ["Its product is a lower form that another search met, perhaps at another place, and no path to that form was searched."]}}, "other_reactions": [{"equation": "O–[C₃H₉Si]* + HfCl₄ → O–HfCl₃* + [C₃H₉Si]Cl, where the inhibitor's group is in square brackets", "doubts": ["Some of these results are doubtful; see the notes after them."], "notes_on_the_results": {"doubts": ["Its saddle wasn't followed down to the reactants and the products.", "Its product is a lower form that another search met, perhaps at another place, and no path to that form was searched."]}}]}}, "precursor_on_a_layer_with_one_molecule_missing": {"SiO₂": {"note": "These take the layer as given, though r²SCAN+rVV10 doesn't show it to stay at 350 °C.", "cell": "1.45 nm², with 137 atoms in the slab and its layer, 1×1 k-points and a cutoff of 540 eV", "whole_molecule": {"held_by": "bonding of its Hf to the face's O", "shortest_distances_Å": {"its Hf to the face's O": 2.35}, "height_of_its_Hf_above_the_undisturbed_layer's_highest_heavy_atom_Å": -0.4, "bader_charge_of_the_bound_molecule_e": -0.06, "binding_energy_eV": {"r²SCAN+rVV10": -0.91, "rev-vdW-DF2": -0.67, "optB88-vdW": -0.95, "HSE06-D3(BJ)": -0.96, "ωB97M-V": -1.04, "spread": "0.37 eV (41%)"}, "vibrations": "estimated", "desorption": {"log10_prefactor_per_second_at_250_C": 17.4, "log10_rate_constant_per_second": {"r²SCAN+rVV10": [6.4, 8.5, 9.9], "rev-vdW-DF2": [9.2, 10.8, 11.9], "optB88-vdW": [5.9, 8.1, 9.6], "HSE06-D3(BJ)": [5.8, 8.0], "ωB97M-V": [4.8, 7.2, 8.8]}}}, "fastest_reaction_by_r²SCAN+rVV10_at_250_C": {"equation": "O–H* + HfCl₄ → O–HfCl₃* + HCl", "sort": "exchange of its Cl with the face's O–H", "lengths_at_its_top_Å": {"O–H, parting": 1.37, "H–Cl, forming": 1.45, "Hf–O, forming": 2.12}, "desorption_barrier_of_the_by_product_eV": {"r²SCAN+rVV10": 0.49, "rev-vdW-DF2": 0.39, "optB88-vdW": 0.46, "HSE06-D3(BJ)": 0.42, "ωB97M-V": 0.45, "spread": "0.10 eV (20%)"}, "vibrations": "calculated and from the clean face and estimated", "log10_prefactor_per_second_at_250_C": 13.1}, "other_reactions": [{"equation": "O–[C₃H₉Si]* + HfCl₄ → O–HfCl₃* + [C₃H₉Si]Cl, where the inhibitor's group is in square brackets"}]}}, "comparison": {"about": "These are calculated steps on ideal slabs, and no forecast of whether or where a film grows, even where the methods agree. A rule that we built on such steps called 22 of 50 published cases of selective deposition rightly (44%), where always saying “no selectivity” gets 25. What follows comes from the same states as the rates above. The precursor's uptake is how often an empty site gains it for at least a second. Where the bound molecule stays that long, every collision is assumed to count, less any that a calculated saddle before that state turns back. Otherwise it's the collisions times the chance of its likeliest reaction that leaves its central atom there. It has a range where a product can fall back or carry that atom off, or where the whole molecule, if it ignored its neighbours, would fill most sites but leaves within a second, as the further step that uses that state up takes a second or no time. Where r²SCAN+rVV10 has a by-product leave within that second, its calculated exit is the further step, and gives no range. By our own criterion the inhibitor stays where a lone molecule takes the layer's form within 100 s at 100 Pa, and then can't return to the gas within a second. A form that loses an H to a metal, or an acidic one to a bare metallic nitride's N or a metal's adsorbed O (whose hop to the metal is assumed), stays instead unless it's over 0.2 eV uphill in free energy, with that H adsorbed or gone as H₂ at 0.1 Pa, and always where we lack the H's energy. The layer is then taken to be complete, unless heat removes one of its molecules, or takes one over the top of a scission on a metal (other than a β hydrogen's), within a second, which may only thin it, and the precursor then has no rate. Nor has it where a form that wouldn't last crosses such a top, or loses one of two fragments other than H, sooner than it returns to the gas. Otherwise, where no form stays the surface is taken to be clean, though a few molecules may still break there, and where only another form does, whose layer wasn't calculated, the precursor has no rate. A layer is full by our own cut-off on what a further molecule gains, and a missing molecule's site is as it was before the inhibitor came. Further bonds, cross-links and reactions of a molecule's leftover ligands are left out, and only a few sorts of loss were searched. A form that has given off a by-product is assumed not to return, though on a hydroxylated oxide it might, by taking a neighbouring OH's proton.", "the_inhibitor's_fate": {"TaN(100)": {"note": "These leave out a possible way of decomposing, which wasn't searched.", "r²SCAN+rVV10": ["stays", "stays", "stays"], "rev-vdW-DF2": ["stays", "stays", "may decompose"], "optB88-vdW": ["stays", "stays", "stays"]}, "SiO₂": {"r²SCAN+rVV10": ["stays", "stays", "is thinned by heat"], "rev-vdW-DF2": ["stays", "stays", "is thinned by heat"], "optB88-vdW": ["stays", "stays", "is thinned by heat"], "HSE06-D3(BJ)": ["stays", "stays", "is thinned by heat"], "ωB97M-V": ["stays", "stays", "is thinned by heat"]}}, "log10_of_the_precursor's_uptake_on_TaN(100)_over_that_on_SiO₂": {"without the inhibitor": {"r²SCAN+rVV10": [0.0, 0.0, 0.0], "rev-vdW-DF2": [0.1, 0.4, 1.0], "optB88-vdW": [0.0, 0.0, 0.1], "spread": [0.1, 0.4, 1.0]}}, "at_250_C": {"the inhibitor": "By r²SCAN+rVV10, on TaN(100) the inhibitor stays, and on SiO₂ it stays. On TaN(100) H₂O removes a better-held molecule of the layer in very roughly 10^-6 s (C₅H₁₄NSi* + H₂O → SiMe₃(NMe₂) + OH*, +0.0 eV). What that leaves can differ from the calculated gap. On TaN(100) the layer may decompose far sooner than calculated, by a scission that wasn't searched. On SiO₂ the inhibitor's own barrier is rough, as its top is no saddle. On SiO₂ heat removes a better-held molecule of the layer in very roughly 10^1 s (C₃H₉OSi* + H* → C₃H₁₀OSi, +2.2 eV), but that uses up the acidic H, and so only thins it. What that leaves can differ from the calculated gap. On SiO₂ one more molecule would still lower the free energy, by about 0.5 eV. On SiO₂ our full layer is denser than most measured trimethylsilyl layers on silica, so a real one may block far less.", "without the inhibitor": "By r²SCAN+rVV10, on TaN(100) the precursor binds by 4.2 eV and stays, and is assumed to be taken up at every collision, which is an upper limit, as any barrier on its way in is left out. On SiO₂ the precursor is taken up by reacting (O–H* + HfCl₄ → O–HfCl₃* + HCl), at about 10^4 s⁻¹. Its calculated uptake is within tenfold on the two by all 3 methods. It's over 1 s⁻¹ on both by all 3 methods."}}, "run_times": {"about": "Measured hours of all the calculations that this pair draws on, most of which other records share. A card is a GPU.", "programs": ["dft", "dft", "PET-MAD-S 1.6.0", "simple-dftd3 1.7"], "r²SCAN+rVV10": {"core_hours": 5075.73}, "rev-vdW-DF2": {"core_hours": 225.14}, "optB88-vdW": {"core_hours": 237.81}, "HSE06-D3(BJ)": {"core_hours": 7.78, "card_hours": 0.2}, "ωB97M-V": {"core_hours": 23.59, "card_hours": 0.39}, "searches, and other runs": {"core_hours": 772.48, "card_hours": 0.2}}}